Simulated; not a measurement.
{"formula": "FeNi14Zn", "space_group": "Amm2", "property": "electric field gradients and quadrupole couplings", "method": {"name": "r²SCAN", "program": "our DFT code", "known_error": "In our tests on 74 crystals, none a known magnet or with a U, 83 quadrupole couplings lay typically 10% from the measured ones, but small ones can be far off, and in four salts with nearly degenerate d orbitals Fe's Mössbauer splittings were mostly 1.6 to 3 times too large."}, "notes": ["The gradients are for atoms at rest. Vzz is the tensor's principal value of largest size. A coupling is the size of eQVzz/h, for the isotope's tabulated quadrupole moment Q (Stone, IAEA, INDC(NDS)-0833, 2021). A site's number counts its element's sites in the structure's order.", "The gradients are those of the magnetic state, whose order, uneven filling of the orbitals or slight distortion can give a site a gradient or an asymmetry that the structure's symmetry forbids. Where it makes a site's atoms differ, the largest is given. An NQR line leaves out the hyperfine field of that order, which would split it.", "The remaining notes are on the crystal's structure and ground state.", "r²SCAN puts the magnetic metals Cr, Fe and Co too low in energy beside many of their compounds, so one that has been made can seem unstable, most of all where that element is among its competing phases.", "r²SCAN can give a metal moments that are too large, or that the real one lacks, and can choose the wrong order."], "caution": "Some of these results are doubtful; see the notes after them.", "structure": {"cell": {"a": 8.089, "b": 4.978, "c": 8.536}, "sites": [["Fe", "2a", 0, 0, 0], ["Ni", "2b", 0.5, 0, 0.1638], ["Ni", "2b", 0.5, 0, 0.6637], ["Ni", "4c", 0.2499, 0, 0.8323], ["Ni", "4c", 0.2516, 0, 0.3312], ["Ni", "4d", 0, 0.2487, 0.7493], ["Ni", "4e", 0.5, 0.2501, 0.9126], ["Ni", "8f", 0.2514, 0.2485, 0.0818], ["Zn", "2a", 0, 0, 0.4995]], "relaxed_in": "r²SCAN", "starting_structure": "a calculated one from the Alexandria database"}, "values": {"sites": {"Fe": {"Vzz_1e21_V_per_m2": 1.75, "asymmetry": 0.42}, "Ni1": {"Vzz_1e21_V_per_m2": 1.39, "asymmetry": 0.53, "isotope": "61Ni", "quadrupole_coupling_size_MHz": 5.46, "highest_NQR_line_MHz": 2.86}, "Ni2": {"Vzz_1e21_V_per_m2": -0.82, "asymmetry": 0.98, "isotope": "61Ni", "quadrupole_coupling_size_MHz": 3.21, "highest_NQR_line_MHz": 1.84}, "Ni3": {"Vzz_1e21_V_per_m2": 0.89, "asymmetry": 0.02, "isotope": "61Ni", "quadrupole_coupling_size_MHz": 3.48, "highest_NQR_line_MHz": 1.74}, "Ni4": {"Vzz_1e21_V_per_m2": -1.05, "asymmetry": 0.08, "isotope": "61Ni", "quadrupole_coupling_size_MHz": 4.12, "highest_NQR_line_MHz": 2.06}, "Ni5": {"Vzz_1e21_V_per_m2": -1.2, "asymmetry": 0.58, "isotope": "61Ni", "quadrupole_coupling_size_MHz": 4.7, "highest_NQR_line_MHz": 2.48}, "Ni6": {"Vzz_1e21_V_per_m2": -1.07, "asymmetry": 0.55, "isotope": "61Ni", "quadrupole_coupling_size_MHz": 4.17, "highest_NQR_line_MHz": 2.19}, "Ni7": {"Vzz_1e21_V_per_m2": 1.34, "asymmetry": 0.6, "isotope": "61Ni", "quadrupole_coupling_size_MHz": 5.24, "highest_NQR_line_MHz": 2.77}, "Zn": {"Vzz_1e21_V_per_m2": 0.41, "asymmetry": 0.25, "Vzz_axis": "along b (towards a neighbouring Fe)", "isotope": "67Zn", "quadrupole_coupling_size_MHz": 1.22, "highest_NQR_line_MHz": 0.362}}}, "ground_state": {"method": "r²SCAN", "program": "our DFT code", "energy_above_hull_meV_per_atom": 50, "magnetic_order": "ferromagnetic"}, "notes_on_the_results": {"notes": ["At Zn, a coarser mesh of k-points changes the gradient by 7%.", "The gradient at Ni1, Ni2, Ni3, Ni4, Ni5, Ni6 and Ni7 is less sure than the known error says. In our repeats of gradients over 0.3 × 10²¹ V/m² that passed our other checks, our DFT code's and VASP's sizes differed by over a quarter at 17 of 48 sites of Ni and 12 of 44 of Ir, against 4% of all others.", "At Fe, Ni1, Ni2, Ni3, Ni4, Ni5, Ni6 and Ni7, a coarser mesh of k-points may change the gradient by up to a quarter, or by 0.04 × 10²¹ V/m² where it is small.", "Where the asymmetry is near 1, Vzz's sign and axis say little."]}, "run_times": {"this_property": ["Our DFT code, r²SCAN single point with electric field gradients, 2 runs (16 atoms, spin-polarised): 4.1 min (480 k-points) and 8.0 min (1,080 k-points) on 16 vCPUs (Intel Xeon)."]}}